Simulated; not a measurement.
{"formula": "AlSiTe3", "space_group": "P-31m", "property": "band gap under pressure", "method": {"name": "r²SCAN+rVV10, from cells of slightly less and more volume with the shape and atoms relaxed, at 0 K", "program": "dft", "known_error": "In our tests of r²SCAN on nine mostly stiff crystals without moments, the gap's dE/d ln V was on average 1.0 eV from the measured one and its dE/dP 7 meV per GPa, though a soft crystal's error per GPa can be many times that."}, "notes": ["Its molecules, chains or layers are only weakly bound to one another, so the modulus, and any slope per GPa, is rough.", "The slopes leave out spin–orbit coupling, which can change them.", "The remaining notes are on the crystal's structure and ground state.", "The gap in r²SCAN+rVV10 is typically 20 to 30% too narrow, by our tests.", "With spin–orbit coupling a gap in r²SCAN+rVV10 is usually too narrow, so it needn't be nearer the real one than the gap without."], "caution": "Some of these results are doubtful; see the notes after them.", "values": {"gap_slope_with_pressure_meV_per_GPa": -70.4, "gap_slope_with_log_volume_eV": 1.65, "least_direct_gap_slope_with_log_volume_eV": 0.44, "hydrostatic_bulk_modulus_GPa": 23.4}, "structure": {"cell": {"a": 6.863, "c": 7.15}, "sites": [["Al", "2c", "1/3", "2/3", 0], ["Si", "2e", 0, 0, 0.1595], ["Te", "6k", 0.3541, 0, 0.2475]], "relaxed_in": "r²SCAN+rVV10", "starting_structure": "a calculated one from the Materials Project"}, "ground_state": {"method": "r²SCAN+rVV10", "program": "dft", "energy_above_hull_meV_per_atom": 0, "band_gap_eV": 1.39, "band_gap_with_spin_orbit_eV": 1.21, "magnetic_order": "none"}, "notes_on_the_results": {"notes": ["With 2% less and more volume (steps of 0.02 in ln V), and the shape and atoms relaxed, the pressure changes by +0.52 and −0.41 GPa, which is a bulk modulus of 23.4 GPa. Each 1% of volume changes a by 0.13% and c by 0.75%.", "The r²SCAN+rVV10 gap changes by −34 meV when squeezed and by +32 meV when stretched, so dE/d ln V is 1.65 eV and dE/dP is −70.4 meV per GPa.", "The least direct gap changes by −8 meV when squeezed and by +10 meV when stretched, so its dE/d ln V is 0.44 eV and its dE/dP is −18.7 meV per GPa.", "A slope of under 1 eV in the volume is within the method's error, so even its sign is unsure."]}, "run_times": {"this_property": ["r²SCAN+rVV10 relaxation in a fixed cell, 5 runs (10 atoms, 150 k-points): from 9 s (3 steps) to 13 s (4 steps) on 16 vCPUs (AMD EPYC), summing to 52 s.", "r²SCAN+rVV10 single point with band energies, 3 runs (10 atoms, 4×4×4 k-mesh, bands at 36 k-points): 13 s each on 4 vCPUs (AMD EPYC), summing to 39 s.", "Together these used 16 vCPU-minutes."]}}